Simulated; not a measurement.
{"formula": "Sc6RhSe2", "space_group": "P-62m", "property": "magnetic ordering temperature, exchange couplings and magnons", "method": {"name": "r²SCAN linear response, with a classical Monte Carlo", "program": "The DFT code and UppASD 6.0.2"}, "notes": ["The spins are turned slightly, with all the electrons free to relax, and the energy is mapped on E = −Σ J e·e over pairs of unit vectors, so a positive J favours parallel spins.", "The model leaves out anisotropy, which can hold a collinear order against a small gain.", "The Curie–Weiss temperature is much rougher than an ordering temperature, and can have the wrong sign where couplings compete.", "A coupling's neighbours are the number of such pairs that an atom of its first site has, on average.", "An element's sites are numbered as they come in the structure."], "caution": "Some of these results are doubtful; see the notes after them.", "values": {"curie_temperature_K": null, "mean_field_temperature_K": null, "curie_weiss_temperature_K": 12, "model_keeps_the_order": false, "magnon_bandwidth_meV": null, "mean_spins_with_what_they_induce_μB": {"Sc1": 0.13, "Sc2": 0.11, "Rh": 0.06}, "chief_couplings": [{"pair": "Sc2–Rh", "distance_Å": 2.64, "neighbours": 2, "J_meV": 0.07}, {"pair": "Sc1–Rh", "distance_Å": 3.0, "neighbours": 1, "J_meV": 0.11}, {"pair": "Sc1–Rh", "distance_Å": 4.49, "neighbours": 1, "J_meV": 0.15}, {"pair": "Sc1–Rh", "distance_Å": 4.77, "neighbours": 2, "J_meV": 0.12}, {"pair": "Sc1–Sc2", "distance_Å": 3.21, "neighbours": 6, "J_meV": 0.39}, {"pair": "Sc1–Sc2", "distance_Å": 5.21, "neighbours": 2, "J_meV": 0.22}, {"pair": "Sc1–Sc2", "distance_Å": 6.14, "neighbours": 2, "J_meV": -0.08}, {"pair": "Sc1–Sc2", "distance_Å": 6.14, "neighbours": 4, "J_meV": 0.06}, {"pair": "Sc2–Sc2", "distance_Å": 3.25, "neighbours": 2, "J_meV": 0.12}, {"pair": "Sc2–Sc2", "distance_Å": 3.71, "neighbours": 2, "J_meV": 0.12}, {"pair": "Sc2–Sc2", "distance_Å": 4.93, "neighbours": 4, "J_meV": 0.21}, {"pair": "Sc1–Sc1", "distance_Å": 3.71, "neighbours": 2, "J_meV": 0.15}]}, "structure": {"cell": {"a": 7.489, "c": 3.706}, "sites": [["Sc", "3f", 0.4001, 0, 0], ["Sc", "3g", 0.7494, 0, 0.5], ["Rh", "1a", 0, 0, 0], ["Se", "2d", "1/3", "2/3", 0.5]], "relaxed_in": "r²SCAN", "starting_structure": "a calculated one from the Alexandria database"}, "ground_state": {"method": "r²SCAN", "program": "dft", "energy_above_hull_meV_per_atom": 83, "magnetic_order": "ferromagnetic", "kind_of_order_is_decided_in_this_method": false}, "notes_on_the_results": {"notes": ["No d or f shell in it has a moment of over 0.25 μB, so the model takes the atoms with the largest moments for its spins. Such moments needn't act as rigid spins, so its temperatures may be far off.", "In this calculation it is a metal.", "All of one atom's couplings add up to: Sc1 +3.28, Sc2 +3.08, Rh +2.23 meV. The model fades them out between 12 and 24 Å, and each sum is of the faded ones, though the chief couplings are given whole. Couplings that aren't listed change these sums markedly.", "Cooled in UppASD, the model ends in a spiral with a period of about 11 Å, 0.04 meV per spin below this order. That gain is 2.5% of the cooled state's energy. In that state the Sc1–Sc2 pairs at 3.21 Å that are parallel in this order have a mean cosine of +0.67, and the Sc2–Sc2 pairs at 6.18 Å that are parallel in this order have a mean cosine of −0.20.", "In a classical Monte Carlo (UppASD) the cooled state orders at 7.2 K, against 13 K in mean field. Since that state isn't the collinear order that was calculated, neither of its temperatures is given as a value. Couplings from small turns may not hold so far from the calculated order, so they suggest only that turning some spins would lower it. Moments this small change their size as they turn, which the model leaves out, so the temperatures may be wrong by a factor of two or more.", "The response is on a k-mesh of 637 points, with a smearing of 0.1 eV.", "A metal's distant couplings converge slowly. In our test on 142 metals of up to 16 atoms, by the force theorem, a k-mesh 1.5 times as fine, with the couplings faded out by 36 Å, changed the mean-field temperature by a median 1%. It changed those stiffnesses and magnon speeds that we would give as values by a median 3%, and one in ten by over 14%, and it reversed the order's stability against small turns in 9 of the metals.", "The remaining notes are on the crystal's structure and ground state.", "The magnetic order is undecided, since the lowest states are too close to rank with confidence. DFT often gives a metal weak moments that the real one lacks, so this one's may not be real."]}, "run_times": {"this_property": ["r²SCAN single point (9 atoms, 128 k-points, spin-polarised, light settings): 17 s on 4 vCPUs (AMD EPYC).", "r²SCAN single point with exchange couplings (9 atoms, 637 k-points, spin-polarised): 24 min on 16 vCPUs (Intel Xeon).", "UppASD, classical Heisenberg Monte Carlo temperature scan with the model's ground state (7 spins and 7,842 couplings per cell, supercells of some thousands of spins): 8.5 min on 4 vCPUs (AMD EPYC).", "Together these used 7.0 vCPU-hours."]}}